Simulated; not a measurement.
{"formula": "Ba2Mg2As2O", "space_group": "P6_3/mmc", "property": "lattice thermal conductivity", "of": {"temperature_K": 300}, "method": {"name": "the phonons' Boltzmann equation with three-phonon, four-phonon and isotope scattering, and wave-like tunnelling between branches, on forces from r²SCAN+rVV10", "program": "The DFT code, phono3py 4.13 and FourPhonon 1.3, with our own scripts for the force constants", "known_error": "In our test of r²SCAN near 300 K on 44 crystals that are bonded in three dimensions, it lay typically 13% above single crystals' measured values and 50% above polycrystals', and one in ten was off by a factor of 2."}, "notes": ["The crystal is taken as perfectly ordered, and any mixing of its elements on one kind of site, as in a solid solution, would usually lower the conductivity, and greatly if their masses differ widely.", "The conductivity is a mean over directions, for the perfect lattice as it is at 0 K, whether or not that survives to this temperature.", "The force constants were fitted to the forces in 56 randomly displaced supercells, with Born charges found by perturbation theory with r²SCAN.", "The strongest bonds set the cubic forces' share, which says little of a loosely held atom.", "The carriers' medians are weighted by the heat that each mode carries, and that of the free path needn't be the product of the other two. These medians follow whichever modes still carry the heat, so more scattering can raise them.", "Branches are counted from the lowest at each wavevector.", "The phonons' mesh has 507 wavevectors, and a listed mode's share of the heat is that of all its equivalent wavevectors together. The modes nearest Γ also stand for the longer waves that the mesh misses, so their shares, and those of the lowest frequencies, depend on the mesh.", "Tunnelling between branches is in the conductivity, and is left out of the shares of the heat and of the medians.", "The grains' walls are taken to scatter every phonon. The values by axis within one grain include tunnelling.", "An element's sites are numbered in the order in which the structure lists them.", "Wavevectors q are in the reciprocal axes of the conventional cell.", "The remaining notes are on the crystal's structure and ground state.", "The gap in r²SCAN+rVV10 is typically 20 to 30% too narrow, by our tests."], "structure": {"cell": {"a": 4.533, "c": 19.442}, "sites": [["Ba", "2a", 0, 0, 0], ["Ba", "2b", 0, 0, 0.25], ["Mg", "4f", "1/3", "2/3", 0.1472], ["As", "4f", "1/3", "2/3", 0.6104], ["O", "2c", "1/3", "2/3", 0.25]], "relaxed_in": "r²SCAN+rVV10", "starting_structure": "a calculated one from the Open Quantum Materials Database"}, "values": {"conductivity_W_per_m_K": 4.0, "conductivity_by_axis_W_per_m_K": {"a": 4.3, "b": 4.3, "c": 3.2}, "isotopically_pure_conductivity_W_per_m_K": 4.0, "conductivity_in_100_nm_grains_W_per_m_K": 2.6, "conductivity_by_axis_within_one_100_nm_grain_W_per_m_K": {"a": 3.0, "b": 3.0, "c": 2.0}, "frequency_below_which_heat_is_carried_in_100_nm_grains_cm-1": {"50%": 66, "90%": 133}, "percent_of_heat_by_the_lowest_three_branches_in_100_nm_grains": 33, "lattice_thermal_diffusivity_mm2_per_s": 2.6, "isochoric_heat_capacity_MJ_per_m3_K": 1.53, "heat_carriers": {"median_free_path_nm": 29, "median_speed_km_per_s": 2.0, "median_lifetime_ps": 15, "percent_of_heat_capacity_that_carries_half_the_heat": 1.8}, "frequency_below_which_heat_is_carried_cm-1": {"50%": 54, "90%": 123}, "percent_of_heat_by_frequency_cm-1": {"0 to 20": 7, "20 to 40": 32, "40 to 60": 17, "60 to 80": 17, "80 to 100": 12, "100 to 120": 5, "120 to 140": 6, "140 to 160": 3, "over 160": 2}, "percent_of_heat_by_branch": {"1": 13, "2": 17, "3": 17, "4": 4, "5": 9, "6": 4, "7 to 42": 36}, "modes_that_carry_the_most_heat": [{"branch": 3, "at": "q = (1/13, 0, 0)", "equivalent_wavevectors": 6, "frequency_cm-1": 29, "speed_km_per_s": 4.4, "lifetime_ps": 59, "percent_of_heat": 7.6}, {"branch": 2, "at": "q = (1/13, 0, 1/3)", "equivalent_wavevectors": 12, "frequency_cm-1": 22, "speed_km_per_s": 2.5, "lifetime_ps": 94, "percent_of_heat": 6.6}, {"branch": 5, "at": "q = (1/13, 0, 1/3)", "equivalent_wavevectors": 12, "frequency_cm-1": 39, "speed_km_per_s": 4.3, "lifetime_ps": 16, "percent_of_heat": 3.5}, {"branch": 1, "at": "q = (1/13, 0, 0)", "equivalent_wavevectors": 6, "frequency_cm-1": 15, "speed_km_per_s": 2.2, "lifetime_ps": 100, "percent_of_heat": 3.3}, {"branch": 3, "at": "q = (0, 0, 1/3)", "equivalent_wavevectors": 2, "frequency_cm-1": 25, "speed_km_per_s": 4.3, "lifetime_ps": 71, "percent_of_heat": 3.0}, {"branch": 1, "at": "q = (1/13, 0, 1/3)", "equivalent_wavevectors": 12, "frequency_cm-1": 22, "speed_km_per_s": 2.6, "lifetime_ps": 32, "percent_of_heat": 2.5}, {"branch": 2, "at": "q = (1/13, 0, 0)", "equivalent_wavevectors": 6, "frequency_cm-1": 19, "speed_km_per_s": 2.9, "lifetime_ps": 38, "percent_of_heat": 2.1}, {"branch": 5, "at": "q = (1/13, 1/13, 1/3)", "equivalent_wavevectors": 12, "frequency_cm-1": 54, "speed_km_per_s": 3.3, "lifetime_ps": 17, "percent_of_heat": 1.7}], "heat_capacity_weighted_anharmonic_linewidth_percent_of_frequency": 1.2, "cubic_forces_at_classical_thermal_displacements_percent_of_harmonic": 17, "four_phonon_percent_of_heat_carrying_phonons_scattering": 8, "tunnelling_percent_of_conductivity": 2}, "ground_state": {"method": "r²SCAN+rVV10", "program": "dft", "energy_above_hull_meV_per_atom": 67, "magnetic_order": "none"}, "notes_on_the_results": {"notes": ["The conductivity would be 11% higher without four-phonon scattering, and 1% lower in the relaxation-time approximation.", "Our own correction for the longest sound waves, which phono3py's mesh samples poorly, gives 12% of the conductivity.", "By the fitted force constants, the lowest optical mode at Γ is 46 cm⁻¹, moving the atoms mostly perpendicular to c, with 59% of its kinetic energy on Ba (59% on Ba2), 24% on As and 12% on Mg; and the lowest mode of the waves that double the cell, at A, is 25 cm⁻¹, moving the atoms mostly perpendicular to c, with 58% of its kinetic energy on Ba (30% on Ba2 and 28% on Ba1) and 29% on As. Under 40 cm⁻¹ the fit can be off by tens of cm⁻¹, and can hide a weak instability. A mode can be low because its atoms are heavy, so these shares needn't show which atom is held most loosely.", "A separate calculation of its harmonic spectrum, by frozen waves, found no imaginary mode at its own wavevectors."]}, "run_times": {"this_property": ["Drawing of randomly displaced supercells: 1 s on 4 vCPUs (Intel Xeon).", "r²SCAN+rVV10 single point, 60 runs: from 12 s (42 atoms, 9 k-points) to 2.0 min (70 atoms, 20 k-points) on 16 vCPUs (Intel Xeon), summing to 26 min.", "r²SCAN DFPT permittivity and Born charges with their ground state (14 atoms, 72 k-points, 128-point k-mesh for the density and further k-points of its own for the field's response): 1.8 min on 16 vCPUs (Intel Xeon).", "phono3py and FourPhonon, phonon Boltzmann transport with three-phonon scattering and randomly sampled four-phonon processes, after a fit of force constants to given forces (14 atoms, 507 three-phonon q-points): 1.9 min on 16 vCPUs (AMD EPYC).", "Together these used 8.0 vCPU-hours."]}}